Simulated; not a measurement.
{"formula": "Ca2N2F", "space_group": "C2/c", "property": "Seebeck coefficient against doping and temperature", "of": {"carriers": "electrons"}, "method": {"name": "Boltzmann equation at a constant relaxation time, on HSE06's bands with spin–orbit coupling, as our own script fitted them to its levels and r²SCAN's", "program": "The DFT code and BoltzTraP2 26.3.1", "known_error": "In our tests on five undoped semimetals at 300 K, it had the wrong sign in two, and missed the measured coefficients by 8 to 79 μV/K, while it gave another, Fe₂VAl, a false gap of about 1 eV. In later tests with the DFT code on ScAs and WSi₂, whose bands overlap by over 1 eV, it had the right signs, and missed their small coefficients by up to 7 μV/K. Our only test on a doped crystal whose bands overlap by over 0.1 eV in r²SCAN was Cu₃SbSe₄, which is really a semiconductor, and there it missed measured coefficients by up to 370 μV/K."}, "notes": ["Each mass is that of one parabolic band with as many electrons and the same conductivity or Seebeck coefficient. Those are of the electrons alone, and count the undoped crystal's own among them. The Seebeck mass is null where no such band was found.", "While one sign of carrier conducts, the coefficient depends on how the relaxation time changes with energy, and not on its length. The second set of values has scattering in proportion to the density of states, which in doped crystals missed measurements by more, nearly always falling short, and sometimes had the wrong sign. Among undoped semimetals it had the measured sign in CoSi, NbP, NbAs, TaAs and ScAs, but on r²SCAN's bands not in Fe₂VAl.", "Doping only moves the Fermi level in the static crystal's bands, which is crude at 10²¹ per cm³. Phonon drag and polarons are left out, and whether the crystal can be so doped or so heated isn't calculated."], "caution": "Some of these results are doubtful; see the notes after them.", "values": {"net_doping_per_cm3": [1e+18, 1e+19, 1e+20, 1e+21], "seebeck_coefficient_microvolt_per_K": {"300 K": [0, 0, 0, 1], "600 K": [1, 1, 1, 2], "900 K": [2, 2, 2, 5]}, "seebeck_coefficient_with_scattering_by_density_of_states_microvolt_per_K": {"300 K": [6, 6, 6, 7], "600 K": [12, 12, 12, 15], "900 K": [17, 17, 18, 23]}, "seebeck_coefficient_by_axis_microvolt_per_K": {"best conducting": {"300 K": [1, 1, 1, 1], "600 K": [2, 2, 2, 2], "900 K": [3, 3, 3, 5]}, "second": {"300 K": [-1, 0, 0, 1], "600 K": [0, 0, 0, 3], "900 K": [0, 0, 1, 6]}, "third": {"300 K": [-1, -2, -2, -8], "600 K": [-2, -2, -4, -14], "900 K": [-2, -2, -4, -20]}}, "conductivity_over_relaxation_time_1e18_per_ohm_m_s": {"300 K": [180, 180, 180, 180], "600 K": [180, 180, 180, 180], "900 K": [180, 180, 180, 180]}, "conductivity_over_relaxation_time_by_axis_1e18_per_ohm_m_s": {"best conducting": {"300 K": [350, 350, 350, 350], "600 K": [350, 350, 350, 340], "900 K": [350, 350, 350, 340]}, "second": {"300 K": [190, 190, 190, 190], "600 K": [190, 190, 190, 190], "900 K": [190, 190, 190, 190]}, "third": {"300 K": [1.4, 1.4, 1.4, 1.5], "600 K": [1.5, 1.5, 1.5, 1.5], "900 K": [1.5, 1.5, 1.5, 1.6]}}, "undoped_seebeck_coefficient_microvolt_per_K": {"300 K": 0, "600 K": 1, "900 K": 2}, "undoped_seebeck_coefficient_with_scattering_by_density_of_states_microvolt_per_K": {"300 K": 6, "600 K": 12, "900 K": 17}, "undoped_seebeck_coefficient_by_axis_microvolt_per_K": {"best conducting": {"300 K": 1, "600 K": 2, "900 K": 3}, "second": {"300 K": -1, "600 K": 0, "900 K": 0}, "third": {"300 K": -1, "600 K": -2, "900 K": -2}}, "undoped_conductivity_over_relaxation_time_1e18_per_ohm_m_s": {"300 K": 180, "600 K": 180, "900 K": 180}, "undoped_conductivity_over_relaxation_time_by_axis_1e18_per_ohm_m_s": {"best conducting": {"300 K": 350, "600 K": 350, "900 K": 350}, "second": {"300 K": 190, "600 K": 190, "900 K": 190}, "third": {"300 K": 1.4, "600 K": 1.5, "900 K": 1.5}}, "undoped_carriers_of_each_sign_per_cm3": {"300 K": 3.1e+21, "600 K": 3.1e+21, "900 K": 3.2e+21}, "fermi_level_above_the_conduction_band_bottom_eV": {"300 K": [0.62, 0.63, 0.63, 0.71], "600 K": [0.62, 0.62, 0.63, 0.71], "900 K": [0.62, 0.62, 0.63, 0.71]}, "conductivity_mass_in_electron_masses": {"300 K": [1.1, 1.1, 1.1, 1.2], "600 K": [1.1, 1.1, 1.1, 1.2], "900 K": [1.1, 1.1, 1.1, 1.3]}, "seebeck_mass_in_electron_masses": {"300 K": [0.37, 0.37, 0.36, null], "600 K": [0.35, 0.35, 0.34, 0.23], "900 K": [0.32, 0.32, 0.31, 0.2]}, "overlap_of_these_bands_eV": 1.22}, "structure": {"cell": {"a": 12.488, "b": 4.065, "c": 6.13, "beta": 108.46}, "sites": [["Ca", "8f", 0.1397, 0.1736, 0.1146], ["N", "8f", 0.2186, 0.3738, 0.516], ["F", "4e", 0, 0.9319, 0.25]], "relaxed_in": "r²SCAN", "starting_structure": "a calculated one from the Alexandria database"}, "ground_state": {"method": "r²SCAN", "program": "dft", "energy_above_hull_meV_per_atom": 72, "magnetic_order": "none"}, "notes_on_the_results": {"notes": ["The bands are r²SCAN's, corrected by a fit to HSE06's own levels at 75 k-points. Near the edges the fit misses a point that is left out of it by about 9 meV, on average.", "The bands have an overlap of 1.22 eV, against an overlap of 0.85 eV in r²SCAN with spin–orbit coupling. A narrow gap or an overlap can change much with the method, and these results with it. HSE06 was made self-consistent on a thin k-mesh, which can widen a narrow gap by about 0.05 eV.", "Within 0.3 eV of their bottom, the conduction bands have minima at a point near k = (0.99, 0.16, −0.5) (2 valleys) and at a point near k = (0, 0.15, 0.5) (2 valleys, 0.01 eV higher). Here k is in the reciprocal axes of the conventional cell. Valleys with a barrier of under 15 meV between them count as one.", "BoltzTraP2 interpolated the bands from 604 k-points that symmetry leaves distinct, and misses further points in and around the overlap by about 11 meV.", "If the real crystal has a gap, even HSE06 may leave it too narrow or closed, since the structure was relaxed without one, which can move the bonds that set it.", "The undoped crystal's own electrons and holes change the coefficient by 10 μV/K or more up to 10²¹ per cm³ at 300 K, up to 10²¹ at 600 K and up to 10²¹ at 900 K, and the second set's often at heavier doping and lower temperature too. Those values, of which some even have their sign reversed, hang on the overlap, and on giving electrons and holes the same relaxation time.", "The undoped values hang on the overlap, and the coefficient above all on the assumption that electrons and holes have the same relaxation time.", "The values without an axis are for grains of all orientations side by side. In so low a symmetry the axes are the conductivity's principal ones, which are found anew at each doping and temperature. It can conduct under 5% as well along the third as it does at best, so the coefficient there is of little use, and a few carriers of the other sign can set it.", "No doping that was calculated gives the coefficient the carriers' own sign, so they have no power factor."]}, "run_times": {"this_property": ["r²SCAN+SOC single point with band energies, 8 runs (10 atoms, 360 k-points): from 22 s (bands at 29 k-points) to 37 s (bands at 42 k-points) on 16 vCPUs (Intel Xeon), summing to 4.1 min.", "Gaussian-process model of a hybrid's correction to the bands, 4 runs: 1 to 2 s each on 4 vCPUs (AMD EPYC), summing to 7 s.", "HSE06+SOC single point with band energies, 3 runs (10 atoms, 36 k-points, light settings): from 72 s (bands at 24 k-points) to 2.7 min (bands at 19 k-points) on 16 vCPUs (Intel Xeon), summing to 5.7 min.", "BoltzTraP2, band interpolation and Boltzmann transport (10 atoms, 5 bands, 604 irreducible k-points): 7 s on 4 vCPUs (AMD EPYC).", "BoltzTraP2, band interpolation and search for valleys (10 atoms, 5 bands, 604 irreducible k-points): 5 s on 4 vCPUs (AMD EPYC).", "Together these used 2.6 vCPU-hours."]}}